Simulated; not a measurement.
{"formula": "NiPd12Au6", "space_group": "R-3", "property": "plasma frequency and Fermi velocity", "method": {"name": "r²SCAN", "program": "The DFT code and BoltzTraP2 26.3.1", "known_error": "In our tests on 28 metals, its plasma frequencies missed the measured ones by 13% in the median and were mostly too high, most of all in the magnets Fe and FeSn, at 1.7 and 2.6 times the measured."}, "notes": ["BoltzTraP2 interpolated the bands from 8143 irreducible k-points. The sums over the Fermi surface are at 300 K, without spin–orbit coupling. The plasma frequency is Drude's, unscreened. All electrons are taken to have one mean free path λ, which isn't calculated. Correlations that make electrons heavier are left out.", "These are the figures of the magnetic order that is given, and can change much with that order.", "The remaining notes are on the crystal's structure and ground state.", "r²SCAN can give a metal moments that are too large, or that the real one lacks, and can choose the wrong order."], "structure": {"cell": {"a": 12.248, "c": 6.839}, "sites": [["Ni", "3a", 0, 0, 0], ["Pd", "18f", 0.0173, 0.1365, 0.6735], ["Pd", "18f", 0.0745, 0.5624, 0.6645], ["Au", "18f", 0.0342, 0.2794, 0.3374]], "relaxed_in": "r²SCAN", "starting_structure": "a calculated one from the Alexandria database"}, "values": {"plasma_frequency_eV": 3.9, "rms_fermi_velocity_1e5_m_per_s": 3.59, "resistivity_times_mean_free_path_1e-16_ohm_m2": 16.7, "lowest_plasma_frequency_eV": 3.39, "highest_plasma_frequency_eV": 4.75, "resistivity_times_mean_free_path_along_best_axis_1e-16_ohm_m2": 11.9, "resistivity_times_mean_free_path_along_worst_axis_1e-16_ohm_m2": 21.0, "spin_polarisation_of_current_percent": 50}, "ground_state": {"method": "r²SCAN", "program": "dft", "energy_above_hull_meV_per_atom": 20, "magnetic_order": "ferromagnetic"}, "notes_on_the_results": {"notes": ["The plasma frequency is 3.39 eV in the ab plane and 4.75 along c, with a root mean square of 3.90.", "The resistivity times λ is 21.0 × 10⁻¹⁶ Ω m² in the ab plane and 11.9 along c, with a harmonic mean of 16.7.", "The mean plasma frequency is 3.38 eV for the majority spin and 1.95 eV for the minority spin, which add in squares. In these sums the two spins have 0.12 and 0.58 states per eV and atom, with root-mean-square velocities of 7.62 and 1.97 × 10⁵ m/s. With one relaxation time, the current's spin polarisation is 50%, in favour of the majority spin."]}, "run_times": {"this_property": ["r²SCAN single point with band energies, 63 runs (19 atoms, 320 k-points, spin-polarised): from 63 s (bands at 160 k-points) to 5.8 min (bands at 246 k-points) on 16 vCPUs, summing to 3.2 h.", "BoltzTraP2, band interpolation and Boltzmann transport, 5 runs (19 atoms): from 14 s (28 bands, 50 irreducible k-points) to 79 s (29 bands, 2,754 irreducible k-points) on 4 vCPUs (AMD EPYC), summing to 2.7 min.", "BoltzTraP2, band interpolation and Boltzmann transport (19 atoms, 29 bands, 8,143 irreducible k-points): 3.8 min on 32 vCPUs (AMD EPYC).", "Together these used 54 vCPU-hours."]}}